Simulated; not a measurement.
{"title": "First ligand exchange, on α-cristobalite SiO₂(101) with 4.9 single silanols per nm²: Mo(NtBu)₂(NMe₂)₂ binds at O–H and loses NMe₂ as HNMe₂", "sort": "first ligand exchange", "process": "Steps of this sort occur in a precursor's half-cycle of atomic layer deposition. These molecules and this surface are one of many combinations that were calculated for comparison, and need not be a working process.", "equation": "O–H* + Mo(NtBu)₂(NMe₂)₂ → O–Mo(NtBu)₂(NMe₂)* + HNMe₂", "notation": "A star marks what is bound to the surface. NtBu is tert-butylimido and NMe₂ is dimethylamido.", "surface": "α-cristobalite SiO₂(101) with 4.9 single silanols per nm²", "molecules": ["Mo(NtBu)₂(NMe₂)₂, bis(tert-butylimido)bis(dimethylamido)molybdenum", "HNMe₂, dimethylamine"], "series": [{"series": "on several surfaces: Mo(NtBu)₂(NMe₂)₂ binds at X–H and loses NMe₂ as HNMe₂", "what_changes": "the surface", "here": "α-cristobalite SiO₂(101) with 4.9 single silanols per nm²"}, {"series": "on α-cristobalite SiO₂(101) with 4.9 single silanols per nm²: M(NtBu)₂(NMe₂)₂ binds at O–H and loses NMe₂ as HNMe₂", "what_changes": "the central atom M", "here": "Mo"}, {"series": "on α-cristobalite SiO₂(101) with 4.9 single silanols per nm²: a precursor of Mo binds at O–H and loses NMe₂ as HNMe₂", "what_changes": "the rest of the precursor", "here": "Mo(NtBu)₂(NMe₂)₂"}], "method": {"slab": "The slab was cut from the bulk crystal, with two sheets of tetrahedra. Its lowest layers are held at the bulk's places, and their cut bonds are capped with H. Its top was annealed with the learned potential PET-MAD-S 1.6, and r²SCAN+rVV10 then chose among several forms. The cell has r²SCAN+rVV10's own lattice constants. For this record DFT relaxed all but the 40 held atoms of the slab's 112 (Si₃₂H₁₆O₆₄), in a periodic cell of 12.86 by 12.86 Å at 99° (1.63 nm²) that is 27.5 Å high.", "dft": "Plane-wave PAW DFT in our DFT code, with a cutoff of 540 eV (around which the plane waves fade out), the Γ point alone, Gaussian smearing of 0.01 eV and a dipole correction. Each gas is one molecule in a box, at the same cutoff. Structures were converged on r²SCAN+rVV10's own forces, to 0.03 eV/Å unless a doubt says otherwise, by our optimiser, in which a learned potential only chooses the next point. Each energy is then a single point with a search for lower electronic states, magnetic ones included. The values in HSE06-D3(BJ), rev-vdW-DF2, RPBE and ωB97M-V are such single points on r²SCAN+rVV10's structures, and not those methods' own minima or saddles. RPBE has no dispersion term, so can put a state that dispersion binds, as it does a large adsorbed molecule, far too high.", "search": "Paths were searched with the potential PET-MAD (PET-MAD-S 1.6, learned from r²SCAN without spin), with D3(BJ) added. From 16 choices of reacting atoms it relaxed 326 poses with the bonds half made, tried to climb from 48 of them to saddles, and drove the bonds from 30 other starts, and found 44 paths, repeats included. The choices were of these sorts: at an OH bonded to one Si, with that group's own hydrogen; at an OH bonded to one Si, with the proton of a neighbour, an OH bonded to one Si; at an OH bonded to one Si, with that group's own hydrogen, from a start that also touches an OH bonded to one Si. A second learned potential made 187 further searches for saddles and relaxed 200 poses of the adsorbed gas. The path that is given began as the second potential's proposal. 8 of the lowest paths were then tried in DFT. The record gives one that runs downhill from the gas if there is one, and otherwise the lowest, preferring those without side reactions. A lower path, or another reaction altogether, may exist. Any barrier between the gas and the path's start wasn't searched for in DFT.", "zero_point_terms": "They are harmonic, from the vibrations of 19 atoms at and around the reacting bonds, with all the others held. Each is for r²SCAN+rVV10's own states, and needn't suit a method whose value is between others. None is given for a value whose free molecule isn't wholly among those atoms.", "warnings": "The optimiser's points go through the program's interface for dynamics, which can warn of a trajectory's energy whenever the search jumps to an unrelated structure. A real change of electronic state at a given structure shows against its single point, and is then listed as a doubt."}, "known_errors": ["This sort of step missed our check against measurements. Against 4 measured apparent activation energies, of silanes with silica's OH and of water with Al–CH₃, with zero-point terms added, r²SCAN+rVV10 was off by 0.27 eV on average (31% of their mean size), and too low in 2. On the same structures the error was 0.26 eV (30%) in HSE06-D3(BJ), 0.28 eV (33%) in rev-vdW-DF2, 0.48 eV (56%) in RPBE. Of 5 differences over 0.3 eV between those cases, r²SCAN+rVV10 had the right sign in 3, and was off by 0.45 eV (55%) on average. One reference was measured in supercritical CO₂, and one is our slope through two measured rates. No barrier of a metal precursor, or on a nitride, was checked. As a rough test of energies, one molecule's ligand exchanges in r²SCAN+rVV10 released this share of a whole cycle's measured heat, which includes the film's condensation: 72% for Al₂O₃.", "In 97 random steps of this kind, searched with one potential, a second search with twice the tries found a path more than 0.1 eV lower, or one with no barrier, in 16, where barriers averaged 0.9 eV. Three slower ones hadn't ended, and neither search can find a mechanism that wasn't among its routes.", "On our structures, mostly of non-metals, VASP's single points repeated 133 of r²SCAN+rVV10's barriers to 0.008 eV on average (1% of their mean size), and 159 reaction energies to 0.012 eV (1%). A finer k-mesh moved such values by under 0.01 eV on average (under 1%), and by 0.17 eV at most.", "Energies are electronic ones, extrapolated to no smearing, with no zero-point, thermal or entropy terms and no spin–orbit coupling. They hold for this slab and coverage, and the slab's size wasn't varied for this case."], "reacting_bonds": {"site_and_mechanism": "at an OH bonded to one Si, with that group's own hydrogen, from a start that also touches an OH bonded to one Si (as the search began, since a pair that it drew together doesn't meet on the path)", "bonds_to_form": ["H109–N152", "Mo113–O105"], "bonds_to_break": ["O105–H109"], "pairs_that_the_search_drew_together": ["Mo113–O98"], "bonds_free_to_break_or_stay": ["Mo113–N152"]}, "outcome": "No barrier was found along this path. DFT followed it downhill to the reacted state. It starts 0.39 eV below the reactants apart, with the gas's nearest atom 2.4 Å from one of the surface's. That took a rough scan of the bonds' lengths out of a shallow minimum, which rose by no more than 0.02 eV. The gas can also stay whole, as the adsorbed complex, and the barrier from that is unknown. The path's largest rise is from the path's end to the products apart.", "values": [{"quantity": "barrier from the path's start to its end", "definition": "No saddle was found, in r²SCAN+rVV10. The other methods didn't test that.", "eV": {"r²SCAN+rVV10": 0.0}}, {"quantity": "largest rise", "definition": "Each method's own largest rise from one state to a later one, between the reactants and the products, among the states that it calculated, but for the adsorbed complex. In r²SCAN+rVV10 it's from the path's end to the products apart.", "eV": {"r²SCAN+rVV10": 0.57, "HSE06-D3(BJ)": 0.33, "rev-vdW-DF2": 0.39, "RPBE": 0.54, "ωB97M-V": 0.55}, "agreement": "The slab's 4 methods with dispersion span 0.24 eV, or 42% of r²SCAN+rVV10's value.", "zero_point_term_to_add_eV": {"r²SCAN+rVV10": -0.12}}, {"quantity": "adsorption energy", "definition": "The energy of the adsorbed complex less that of the reactants apart. It's negative where the gas binds, before it reacts. Only places near the reacting sites were searched.", "eV": {"r²SCAN+rVV10": -1.28, "HSE06-D3(BJ)": -1.29, "rev-vdW-DF2": -1.13, "RPBE": 0.29, "ωB97M-V": -1.21}, "agreement": "The slab's 4 methods with dispersion agree on the sign, and span 0.16 eV, or 13% of r²SCAN+rVV10's value. RPBE, without dispersion, has the opposite sign to r²SCAN+rVV10."}, {"quantity": "reaction energy", "definition": "The energy of the products apart less that of the reactants apart. It's negative where the step releases energy. The surface after was relaxed from this path's end, and may not be in its lowest form.", "eV": {"r²SCAN+rVV10": -1.2, "HSE06-D3(BJ)": -1.33, "rev-vdW-DF2": -1.08, "RPBE": -0.42, "ωB97M-V": -1.21}, "agreement": "The slab's 4 methods with dispersion agree on the sign, and span 0.25 eV, or 21% of r²SCAN+rVV10's value. RPBE, without dispersion, has the same sign as r²SCAN+rVV10."}, {"quantity": "reaction energy to the lowest product found", "definition": "The same equation's energy, to the lowest product of a separate search over sites and conformers, which a learned potential proposed and DFT relaxed. No path to that product was calculated. This case's series take this value. Its route or site, before it relaxed: at an OH bonded to one Si, with that group's own hydrogen. In it O98 is bonded to Si74 and Mo113; Mo113 is bonded to N132, N118, O98 and N143. It's the lower of the two in r²SCAN+rVV10, but in RPBE the product of the plain reaction energy lies lower.", "eV": {"r²SCAN+rVV10": -1.37, "HSE06-D3(BJ)": -1.51, "rev-vdW-DF2": -1.23, "RPBE": -0.36, "ωB97M-V": -1.4}, "agreement": "The slab's 4 methods with dispersion agree on the sign, and span 0.28 eV, or 20% of r²SCAN+rVV10's value. RPBE, without dispersion, has the same sign as r²SCAN+rVV10."}, {"quantity": "reaction energy before anything leaves", "definition": "The energy of the path's end less that of the reactants apart.", "eV": {"r²SCAN+rVV10": -1.77, "HSE06-D3(BJ)": -1.66, "rev-vdW-DF2": -1.47, "RPBE": 0.54, "ωB97M-V": -1.76}, "agreement": "The slab's 4 methods with dispersion agree on the sign, and span 0.30 eV, or 17% of r²SCAN+rVV10's value. RPBE, without dispersion, has the opposite sign to r²SCAN+rVV10."}, {"quantity": "desorption energy of what leaves", "definition": "The energy of the products apart less that of the path's end. It includes the surface's relaxation afterwards, and no barrier to it was searched for.", "eV": {"r²SCAN+rVV10": 0.57, "HSE06-D3(BJ)": 0.33, "rev-vdW-DF2": 0.39, "RPBE": -0.95, "ωB97M-V": 0.55}, "agreement": "The slab's 4 methods with dispersion agree on the sign, and span 0.24 eV, or 42% of r²SCAN+rVV10's value. RPBE, without dispersion, has the opposite sign to r²SCAN+rVV10.", "zero_point_term_to_add_eV": {"r²SCAN+rVV10": -0.12}}], "notes": ["The first search's path had its top at -1.03 eV from the reactants apart in r²SCAN+rVV10, and a saddle at which none of the step's bonds was clearly changing. So the search was repeated from another seed. This record gives the second path. The first's last energy is -1.12 eV."], "states": {"about": "All of these are r²SCAN+rVV10's, unless a key names another method. An atom's number is its place in the cell, and a bonded neighbour is any atom within about 1.3 times the sum of the covalent radii, which at a saddle can be a mere contact. Energies count from the surface before the step, with any arriving gas far away. Stiff vibrations are the harmonic ones above 1300 cm⁻¹, of the atoms around the reacting bonds alone. A slab's gap and edges are those of the whole thin slab at its k-points, surface states and underside included, so they aren't the material's own. Where a molecule has no bound empty level, its LUMO is a state of its box. The dipole is the whole cell's, and is positive where its positive end is on top.", "in_order": [{"state": "the surface before the step", "is": "a minimum", "lengths_Å": {"O105–H109": 0.96}, "stiff_vibrations_per_cm": [3731, 3802], "bonded_neighbours_Å": {"O98": "H102 0.97, Si74 1.63", "O105": "H109 0.96, Si81 1.63", "H109": "O105 0.96"}, "bader_charges_e": {"O98": -1.46, "O105": -1.45, "H109": 0.62}, "gap_eV": {"r²SCAN+rVV10": 6.72, "HSE06-D3(BJ)": 7.77}, "band_edges_from_the_vacuum_eV": {"r²SCAN+rVV10": {"highest_filled": -8.31, "lowest_empty": -1.59}, "HSE06-D3(BJ)": {"highest_filled": -9.17, "lowest_empty": -1.4}}, "dipole_e_Å": -0.08}, {"state": "the arriving gas", "is": "a molecule of MoC₁₂H₃₀N₄", "lengths_Å": {"Mo113–N152": 1.97}, "bonded_neighbours_Å": {"Mo113": "N118 1.76, N132 1.76, N143 1.97, N152 1.97", "N152": "C153 1.45, C151 1.45, Mo113 1.97"}, "bader_charges_e": {"Mo113": 2.28, "N152": -1.19}, "homo_lumo_gap_eV": {"r²SCAN+rVV10": 3.37, "HSE06-D3(BJ)": 4.25}}, {"state": "the adsorbed complex", "is": "a minimum off the path, the lowest that was found with the gas whole, which may lie at another site", "energy_eV": -1.28, "lengths_Å": {"Mo113–N152": 1.95, "N143–H109": 1.71, "N132–H102": 1.8}, "bonded_neighbours_Å": {"H102": "O98 0.99", "H109": "O105 1.00", "Mo113": "N118 1.74, N132 1.77, N152 1.95, N143 2.02", "N132": "C129 1.46, Mo113 1.77", "N143": "C142 1.46, C144 1.46, Mo113 2.02", "N152": "C151 1.45, C153 1.46, Mo113 1.95"}, "bader_charges_e": {"H102": 0.63, "H109": 0.63, "Mo113": 2.26, "N132": -1.15, "N143": -1.19, "N152": -1.17, "sum over the atoms from the gas": 0.14}, "gap_eV": {"r²SCAN+rVV10": 3.34, "HSE06-D3(BJ)": 4.21}, "dipole_e_Å": 0.85}, {"state": "the path's start", "is": "no minimum, but the point from which DFT's free relaxation began, as the potential's search placed it", "energy_eV": -0.39, "lengths_Å": {"H109–N152": 2.44, "Mo113–O105": 4.56, "O105–H109": 0.97, "Mo113–O98": 6.36, "Mo113–N152": 2.01}}, {"state": "the path's end", "is": "a minimum", "energy_eV": -1.77, "lengths_Å": {"H109–N152": 1.02, "Mo113–O105": 2.07, "O105–H109": 2.4, "Mo113–O98": 3.93, "Mo113–N152": 2.27}, "bonded_neighbours_Å": {"O98": "H102 0.99, Si74 1.62", "O105": "Si81 1.58, Mo113 2.07", "H109": "N152 1.02", "Mo113": "N118 1.75, N132 1.80, N143 1.97, N152 2.27, O105 2.07", "N152": "H109 1.02, C153 1.47, C151 1.48, Mo113 2.27"}, "bader_charges_e": {"O98": -1.5, "O105": -1.54, "H109": 0.43, "Mo113": 2.35, "N152": -1.09}, "gap_eV": {"r²SCAN+rVV10": 2.93, "HSE06-D3(BJ)": 3.82}, "dipole_e_Å": 0.79}, {"state": "the surface after the step", "is": "a minimum", "lengths_Å": {"Mo113–O105": 1.94, "Mo113–O98": 3.68}, "stiff_vibrations_per_cm": [3169], "bonded_neighbours_Å": {"O98": "H102 0.99, Si74 1.62", "O105": "Si81 1.61, Mo113 1.94", "Mo113": "N118 1.73, N132 1.78, N143 1.93, O105 1.94"}, "bader_charges_e": {"O98": -1.51, "O105": -1.47, "Mo113": 2.33}, "gap_eV": {"r²SCAN+rVV10": 3.65, "HSE06-D3(BJ)": 4.53}, "band_edges_from_the_vacuum_eV": {"r²SCAN+rVV10": {"highest_filled": -5.64, "lowest_empty": -1.99}, "HSE06-D3(BJ)": {"highest_filled": -6.21, "lowest_empty": -1.67}}, "dipole_e_Å": 0.63}, {"state": "the leaving gas", "is": "a molecule of C₂H₇N", "lengths_Å": {"H109–N152": 1.01}, "bonded_neighbours_Å": {"H109": "N152 1.01", "N152": "H109 1.01, C153 1.45, C151 1.45"}, "bader_charges_e": {"H109": 0.34, "N152": -1.03}, "homo_lumo_gap_eV": {"r²SCAN+rVV10": 5.15, "HSE06-D3(BJ)": 5.6}}]}, "structures": {"about": "Positions in Å of the reacting groups and the atoms that hold them, with the vacuum along +z. The slab is periodic in its plane, so two bonded atoms may be printed a cell apart. The minima and saddles are r²SCAN+rVV10's.", "the path's start": "Si74 1.27 10.60 12.37; Si81 5.10 12.23 12.83; O98 1.42 11.31 13.83; H102 2.28 11.20 14.26; O105 4.86 11.48 14.25; H109 5.25 11.73 15.10; Mo113 5.38 13.00 18.51; C114 6.06 11.94 22.05; C115 6.75 13.11 21.35; C116 8.27 12.96 21.50; C117 6.30 14.44 21.97; N118 6.40 13.11 19.95; H119 6.37 10.99 21.61; H120 4.98 12.02 21.97; H121 6.33 11.92 23.11; H122 8.79 13.79 21.00; H123 8.54 12.97 22.56; H124 8.61 12.02 21.06; H125 5.22 14.56 21.86; H126 6.79 15.27 21.47; H127 6.55 14.47 23.03; C128 2.43 13.53 20.79; C129 2.47 12.53 19.63; C130 2.40 11.09 20.17; C131 1.30 12.79 18.68; N132 3.70 12.69 18.89; H133 3.25 13.33 21.49; H134 2.53 14.55 20.42; H135 1.49 13.44 21.33; H136 2.41 10.37 19.35; H137 3.25 10.89 20.82; H138 1.48 10.95 20.74; H139 1.34 13.81 18.30; H140 0.35 12.65 19.20; H141 1.33 12.10 17.83; C142 4.57 15.08 16.51; N143 5.60 14.61 17.43; C144 6.68 15.57 17.57; H145 4.99 15.20 15.50; H146 3.75 14.36 16.47; H147 4.18 16.05 16.82; H148 7.16 15.74 16.60; H149 7.43 15.20 18.27; H150 6.31 16.54 17.92; C151 7.43 11.47 17.13; N152 5.99 11.43 17.41; C153 5.60 10.10 17.86; H154 7.72 12.47 16.80; H155 7.68 10.76 16.33; H156 8.03 11.21 18.01; H157 4.52 10.05 18.01; H158 6.09 9.83 18.82; H159 5.90 9.33 17.13", "the path's end": "Si74 1.27 10.60 12.40; Si81 5.08 12.24 12.86; O98 1.47 11.29 13.85; H102 2.11 10.92 14.51; O105 4.91 11.55 14.27; H109 6.22 9.60 14.74; Mo113 4.57 11.13 16.27; C114 5.38 9.37 19.86; C115 5.43 10.81 19.33; C116 6.86 11.35 19.48; C117 4.46 11.66 20.17; N118 5.00 10.89 17.95; H119 6.02 8.70 19.28; H120 4.37 8.98 19.85; H121 5.74 9.37 20.89; H122 6.94 12.36 19.08; H123 7.14 11.38 20.53; H124 7.57 10.71 18.96; H125 3.43 11.32 20.03; H126 4.50 12.71 19.89; H127 4.72 11.57 21.22; C128 2.47 8.84 17.93; C129 1.97 9.50 16.65; C130 1.45 8.42 15.69; C131 0.83 10.48 17.00; N132 3.03 10.25 15.98; H133 3.32 8.19 17.72; H134 2.77 9.60 18.65; H135 1.67 8.24 18.38; H136 1.03 8.86 14.79; H137 2.26 7.75 15.40; H138 0.68 7.82 16.17; H139 1.20 11.26 17.66; H140 0.02 9.95 17.50; H141 0.43 10.94 16.10; C142 3.35 13.76 15.53; N143 4.18 13.05 16.48; C144 4.72 13.97 17.45; H145 3.92 14.49 14.94; H146 2.90 13.06 14.83; H147 2.56 14.31 16.06; H148 5.27 14.78 16.95; H149 5.41 13.46 18.12; H150 3.92 14.44 18.05; C151 7.54 10.81 15.71; N152 6.38 9.90 15.70; C153 6.63 8.70 16.52; H154 7.40 11.57 14.94; H155 8.46 10.26 15.52; H156 7.60 11.29 16.69; H157 5.73 8.09 16.56; H158 6.90 9.02 17.52; H159 7.44 8.12 16.09"}, "run_times": ["search for the step's paths with the learned potential PET-MAD and D3(BJ), 2 runs (159 atoms): 7,305 to 10,768 s each on 16 vCPUs (AMD EPYC, Intel Xeon).", "first guesses at the step's saddles with the learned potential PET-MAD and D3(BJ), 2 runs (159 atoms): 811 to 1,030 s each on 16 vCPUs (AMD EPYC).", "searches for saddles and their ends with a learned potential, and not DFT, 6 runs (159 atoms): 29 to 267 s each on one shared H100.", "turning groups about their bonds, with no energies, 2 runs: 3 to 5 s each on 4 vCPUs (AMD EPYC, Intel Xeon).", "relaxations with a learned potential, and not DFT, 3 runs (149 to 159 atoms): 49 to 63 s each on one shared H100.", "checks of the proposed structures with the learned potential PET-MAD and D3(BJ), 3 runs (159 atoms): 81 to 741 s each on 8 vCPUs (AMD EPYC, Intel Xeon).", "r²SCAN+rVV10 relaxation in our DFT code, with the learned potential PET-MAD choosing the steps, 27 runs (112 to 159 atoms): 39 to 330 s each on 16 vCPUs (AMD EPYC, Intel Xeon).", "r²SCAN+rVV10 single point in our DFT code, with a search for lower electronic states, 34 runs (112 to 159 atoms): 43 to 312 s each on 16 vCPUs (AMD EPYC, Intel Xeon).", "r²SCAN+rVV10 relaxation of a molecule in our DFT code, with the learned potential PET-MAD choosing the steps (47 atoms): 85 s on 16 vCPUs (Intel Xeon).", "r²SCAN+rVV10 single point of a molecule in our DFT code, with a search for lower electronic states (47 atoms): 122 s on 16 vCPUs (Intel Xeon).", "r²SCAN+rVV10 search for saddles and their ends in our DFT code, with the learned potential PET-MAD choosing the steps, 2 runs (159 atoms): 5,417 to 8,000 s each on 16 vCPUs (AMD EPYC).", "search for the lowest product with the learned potential PET-MAD and D3(BJ) (159 atoms): 1,005 s on 16 vCPUs (AMD EPYC).", "r²SCAN+rVV10 relaxation of a molecule in our DFT code, with the learned potential PET-MAD choosing the steps, 4 runs (10 atoms): 21 to 47 s each on 8 vCPUs (AMD EPYC, Intel Xeon).", "r²SCAN+rVV10 single point of a molecule in our DFT code, with a search for lower electronic states, 4 runs (10 atoms): 19 to 37 s each on 8 vCPUs (AMD EPYC, Intel Xeon).", "rev-vdW-DF2 single point in our DFT code, with a search for lower electronic states, 4 runs (112 to 149 atoms): 34 to 71 s each on 16 vCPUs (AMD EPYC).", "RPBE single point in our DFT code, with a search for lower electronic states, 4 runs (112 to 149 atoms): 21 to 51 s each on 16 vCPUs (AMD EPYC).", "HSE06-D3(BJ) single point in our DFT code, with a search for lower electronic states, 4 runs (112 to 149 atoms): 14 to 18 s each on one H200.", "ωB97M-V single point in our DFT code, with a search for lower electronic states, 4 runs (112 to 149 atoms): 28 to 36 s each on one H200.", "rev-vdW-DF2 single point of a molecule in our DFT code, with a search for lower electronic states (47 atoms): 48 s on 16 vCPUs (AMD EPYC).", "RPBE single point of a molecule in our DFT code, with a search for lower electronic states (47 atoms): 28 s on 16 vCPUs (AMD EPYC).", "HSE06-D3(BJ) single point of a molecule in our DFT code, with a search for lower electronic states (47 atoms): 12 s on one H200.", "ωB97M-V single point of a molecule in our DFT code, with a search for lower electronic states (47 atoms): 21 s on one H200.", "rev-vdW-DF2 single point of a molecule in our DFT code, with a search for lower electronic states, 2 runs (10 atoms): 15 to 20 s each on 8 vCPUs (AMD EPYC).", "RPBE single point of a molecule in our DFT code, with a search for lower electronic states, 2 runs (10 atoms): 8 to 13 s each on 8 vCPUs (AMD EPYC).", "HSE06-D3(BJ) single point of a molecule in our DFT code, with a search for lower electronic states, 2 runs (10 atoms): 19 to 24 s each on 8 vCPUs (AMD EPYC).", "ωB97M-V single point of a molecule in our DFT code, with a search for lower electronic states, 2 runs (10 atoms): 45 to 57 s each on 8 vCPUs (AMD EPYC).", "rev-vdW-DF2 single points on 5 structures in our DFT code, with a search for lower electronic states (159 atoms): 334 s on 16 vCPUs (AMD EPYC).", "RPBE single points on 5 structures in our DFT code, with a search for lower electronic states (159 atoms): 252 s on 16 vCPUs (AMD EPYC).", "HSE06-D3(BJ) single points on 5 structures in our DFT code, with a search for lower electronic states (159 atoms): 75 s on one H200.", "ωB97M-V single points on 5 structures in our DFT code, with a search for lower electronic states (159 atoms): 173 s on one H200.", "r²SCAN+rVV10 force constants by finite differences in our DFT code, 12 runs (47 to 159 atoms): 132 to 1,804 s each on 16 vCPUs (AMD EPYC, Intel Xeon).", "r²SCAN+rVV10 force constants by finite differences in our DFT code, 2 runs (10 atoms): 162 to 179 s each on 8 vCPUs (AMD EPYC).", "rev-vdW-DF2 single points on 3 structures in our DFT code, with a search for lower electronic states (159 atoms): 227 s on 16 vCPUs (AMD EPYC).", "RPBE single points on 3 structures in our DFT code, with a search for lower electronic states (159 atoms): 176 s on 16 vCPUs (AMD EPYC).", "HSE06-D3(BJ) single points on 3 structures in our DFT code, with a search for lower electronic states (159 atoms): 58 s on one H200.", "ωB97M-V single points on 3 structures in our DFT code, with a search for lower electronic states (159 atoms): 104 s on one H200."]}